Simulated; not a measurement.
{"formula": "Rb2ZnO2", "space_group": "P2_1/c", "property": "band gap", "method": {"name": "HSE06, without phonons or spin–orbit coupling, but for the values that name the coupling", "program": "dft", "known_error": "In our tests on 31 oxides and halides of Zn, Cd, Ga, In, Ge, Sn or Sb, HSE06's gap was nearly always narrower than the measured one, by 0.55 eV on average."}, "notes": ["Coordinates of k are in the reciprocal axes of the conventional cell."], "values": {"band_gap_eV": 2.95, "gap_type": "indirect, but nearly direct", "valence_top_at": "zone-boundary point k = (0.5, 0, 0)", "conduction_bottom_at": "Γ", "least_direct_gap_eV": 2.96, "least_direct_gap_at": "Γ", "band_gap_with_spin_orbit_eV": 2.95}, "structure": {"cell": {"a": 9.543, "b": 6.313, "c": 15.943, "beta": 118.94}, "sites": [["Rb", "4e", 0.0652, 0.0652, 0.1198], ["Rb", "4e", 0.1809, 0.5842, 0.2609], ["Rb", "4e", 0.3583, 0.6778, 0.5273], ["Rb", "4e", 0.4191, 0.133, 0.663], ["Zn", "4e", 0.0873, 0.0528, 0.4597], ["Zn", "4e", 0.2572, 0.1254, 0.3693], ["O", "4e", 0.1164, 0.603, 0.8583], ["O", "4e", 0.1342, 0.6319, 0.0721], ["O", "4e", 0.2416, 0.2215, 0.9705], ["O", "4e", 0.358, 0.1909, 0.2999]], "relaxed_in": "r²SCAN", "starting_structure": "a measured one from the Crystallography Open Database"}, "ground_state": {"method": "r²SCAN", "program": "dft", "energy_above_hull_meV_per_atom": 0, "band_gap_eV": 1.97, "magnetic_order": "none"}, "notes_on_the_results": {"notes": ["Spin–orbit coupling doesn't change the gap in r²SCAN on this structure, and so is taken not to change HSE06's."]}, "run_times": {"this_property": ["HSE06 single point with band energies (40 atoms, 12 k-points, bands at 6 k-points): 41 s on 32 vCPUs (AMD EPYC).", "r²SCAN+SOC single point with band energies (40 atoms, 12 k-points, with a search for the band edges over many further k-points): 52 s on 16 vCPUs (AMD EPYC).", "Together these used 36 vCPU-minutes.", "Of these, the runs added for a study of the band edges with spin–orbit coupling (methods run: r²SCAN+SOC) used 14 vCPU-minutes.", "A calculation may also rest on runs that weren't added for it."]}}